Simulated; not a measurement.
{"formula": "Cs2RbSb2Cl9", "space_group": "P-3m1", "property": "band gap", "method": {"name": "HSE06, without phonons or spin–orbit coupling, but for the values that name the coupling", "program": "dft", "known_error": "In our tests on 31 oxides and halides of Zn, Cd, Ga, In, Ge, Sn or Sb, HSE06's gap was nearly always narrower than the measured one, by 0.55 eV on average."}, "notes": ["HSE06's band edges were sought on its k-mesh, at points where the ground state's bands lie at or near their edges, and where its own levels pointed to a narrower gap. So a place that symmetry doesn't fix is usually taken from those bands, and is only rough.", "The change that spin–orbit coupling makes to the gap is from HSE06 made self-consistent with it.", "Coordinates of k are in the reciprocal axes of the conventional cell."], "structure": {"cell": {"a": 7.441, "c": 9.245}, "sites": [["Cs", "2d", "1/3", "2/3", 0.3326], ["Rb", "1a", 0, 0, 0], ["Sb", "2d", "1/3", "2/3", 0.8096], ["Cl", "3e", 0.5, 0, 0], ["Cl", "6i", 0.1694, 0.8306, 0.6629]], "relaxed_in": "r²SCAN+rVV10", "starting_structure": "a calculated one, made by putting other elements into a structure from the Materials Project or the Crystallography Open Database and relaxing it with the learned potential PET-OMat"}, "values": {"band_gap_eV": 2.9, "gap_type": "indirect", "valence_top_at": "Γ", "conduction_bottom_at": "near k = (0, 0.17, 0.42)", "least_direct_gap_eV": 2.97, "least_direct_gap_at": "Γ", "band_gap_with_spin_orbit_eV": 2.63, "least_direct_gap_with_spin_orbit_eV": 2.78}, "ground_state": {"method": "r²SCAN+rVV10", "program": "dft", "energy_above_hull_meV_per_atom": 6, "band_gap_eV": 2.45, "band_gap_with_spin_orbit_eV": 2.19, "magnetic_order": "none"}, "run_times": {"this_property": ["HSE06 single point with band energies, 2 runs (14 atoms, 18 k-points): 9 s (bands at 1 k-point) and 29 s (bands at 3 k-points) on 16 vCPUs.", "HSE06+SOC single point with band energies (14 atoms, 18 k-points, bands at 1 k-point): 2.6 min on 32 vCPUs (Intel Xeon).", "Together these used 93 vCPU-minutes."]}}